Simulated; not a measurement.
{"formula": "Sr3Cu3(PO4)4", "space_group": "P2_1/c", "property": "refractive index and optical absorption", "method": {"name": "r²SCAN by independent particles, moved to HSE06's gap, without excitons, local fields, phonons or spin–orbit coupling", "program": "dft", "known_error": "We have no test on magnets, and in our tests on 54 other crystals with direct gaps over 1.2 eV, it missed the refractive index measured below the gap by 3% on average."}, "notes": ["The onsets share the error of HSE06's gap. In our tests on nine magnetic oxides of copper, HSE06's gap was always wider than the measured one, by 1.4 eV on average.", "Coordinates of k are in the reciprocal axes of the conventional cell.", "The remaining notes are on the crystal's structure and ground state.", "r²SCAN can choose the wrong magnetic order, or give one to a crystal that really has none."], "caution": "Some of these results are doubtful; see the notes after them.", "values": {"refractive_index_at_long_wavelengths": 1.67, "electronic_permittivity": 2.8, "refractive_index_at_589_nm": 1.7, "refractive_index_at_589_nm_by_polarisation": {"at 13° from a": 1.65, "along b": 1.71, "at 17° from c": 1.74}, "birefringence_at_long_wavelengths": 0.081, "birefringence_at_589_nm": 0.093, "abbe_number": 36, "onset_of_direct_absorption_at_1_per_μm_eV": 3.95, "onset_above_band_gap_eV": 0.15, "onset_of_direct_absorption_at_10_per_μm_eV": 4.38, "direct_absorption_at_589_nm_per_μm": 0, "efficiency_of_an_ideal_solar_cell_0.5_μm_thick_by_direct_absorption_percent": 0.0}, "structure": {"cell": {"a": 9.23, "b": 4.936, "c": 17.338, "beta": 119.78}, "sites": [["Sr", "2a", 0, 0, 0], ["Sr", "4e", 0.3067, 0.034, 0.2638], ["Cu", "2d", 0.5, 0, 0.5], ["Cu", "4e", 0.2061, 0.5349, 0.3789], ["P", "4e", 0.0333, 0.5234, 0.1637], ["P", "4e", 0.4387, 0.5115, 0.5871], ["O", "4e", 0.0213, 0.6698, 0.6439], ["O", "4e", 0.0935, 0.1322, 0.6094], ["O", "4e", 0.1364, 0.5752, 0.85], ["O", "4e", 0.1749, 0.0165, 0.7625], ["O", "4e", 0.2697, 0.5674, 0.5036], ["O", "4e", 0.4256, 0.1904, 0.9191], ["O", "4e", 0.4358, 0.5888, 0.6709], ["O", "4e", 0.4928, 0.212, 0.5922]], "relaxed_in": "r²SCAN", "starting_structure": "a calculated one from the Materials Project"}, "ground_state": {"method": "r²SCAN", "program": "dft", "energy_above_hull_meV_per_atom": 6, "magnetic_order": "ferrimagnetic", "kind_of_order_is_decided_in_this_method": false}, "notes_on_the_results": {"notes": ["Every transition is moved up by 2.52 eV, which makes the least direct gap 3.95 eV, as in HSE06. The band gap in HSE06 is 3.80 eV, and without a phonon or the flip of a spin nothing is absorbed between the two.", "The transition across r²SCAN's least direct gap, at the zone-boundary point k = (0, 0.5, 0), is weak: its Kane energy 2|p|²/m is 0.05 eV, as a mean over polarisations. Several states lie at each end, and the Kane energy is summed over those at one end. No transition at that point up to 3.0 eV higher has a mean Kane energy of 1 eV.", "Some polarisation reaches 1 per μm at 3.95 eV, and at 4.23 eV all of them do, a spread of 0.28 eV. The first polarisation lies along b and the last at 9° from c, 90° apart.", "Up to 11 eV, the mean ε₂, smoothed, has peaks of 0.63 at 4.4 eV, 1.4 at 5.1 eV and 0.37 at 8.9 eV.", "The shift exceeds the gap that it corrects, so the strength of the absorption near the edge is uncertain. Where that absorption is strong, the index is uncertain too, even at long wavelengths. In a magnet one shift for all transitions is crude, and those within an ion's own shell, which colour many such crystals, are missing.", "The remaining notes are on the crystal's structure and ground state.", "The magnetic order is undecided, since the lowest states are too close to rank with confidence.", "Without a U, the gap in r²SCAN of a compound with moments on an open d shell can be several times too narrow."]}, "run_times": {"this_property": ["HSE06 single point with band energies (52 atoms, 18 k-points, bands at 7 k-points, spin-polarised): 3.1 min on 32 vCPUs (AMD EPYC).", "r²SCAN single point with independent-particle optics, 2 runs (52 atoms, 64 k-points, spin-polarised): 3.7 min (1 k-point for the optics, 96 empty bands) and 97 min (179 empty bands) on 16 vCPUs (AMD EPYC).", "Together these used 28 vCPU-hours."]}}